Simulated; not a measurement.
{"formula": "Sr3ScP3", "space_group": "P2_1/c", "property": "point defect", "of": {"defect": "Zr on Sc's site"}, "method": {"name": "HSE06 supercell at one k-point, with the atoms held where r²SCAN+rVV10 left them after a search in PBEsol, and corrected for its size", "program": "VASP 6.6.1, with our DFT code for the band gap and the permittivities, and pydefect 0.10.1 for the correction"}, "notes": ["Charges from +1 to −1 were calculated, in a supercell of 56 atoms whose images lie 11.6 Å apart. There, at one mean-value k-point, away from Γ, VASP relaxed ten defect structures with PBEsol, and then, with r²SCAN+rVV10, the best at each charge that the defect held. A relaxation stops, often at its first step in the second functional, once it is predicted to gain under 4 meV more in the first or 8 meV in the second, and that gain is counted. One that runs out of steps may have up to 50 meV left. The size correction (after Kumagai and Oba) uses a static permittivity of 13.9 to 14.9 by axis.", "VASP then ran HSE06 on four of the defect's structures and on the perfect cell, with the atoms held. Those are the states that were stable in r²SCAN or might become so, with any other spin that lay lowest in PBEsol but that neither of the two could hold, and the hybrid hasn't tested any other charge. The valence-band top is the perfect cell's highest level, moved by r²SCAN's step from its k-point to the true top, and the gap of 2.3 eV is HSE06's by our DFT code.", "Where Zr has a partly filled d or f shell, its levels are less sure, since its structures and spins come from semilocal functionals, and a hybrid too can misplace such a shell.", "Only the nearest neighbours are listed, so longer bonds may be left out.", "The remaining notes are on the crystal's structure and ground state.", "The gap in r²SCAN+rVV10 is typically 20 to 30% too narrow, by our tests."], "caution": "The crystal's structure or ground state is in some doubt; see the notes after the results.", "values": {"host_band_gap_eV": 2.35, "stable_charges": [1, 0], "transition_levels": [{"charges": "+1/0", "above_valence_band_eV": 1.72, "below_conduction_band_eV": 0.63}]}, "structure": {"cell": {"a": 8.717, "b": 7.664, "c": 12.157, "beta": 96.72}, "sites": [["Sr", "4e", 0.0901, 0.1666, 0.1269], ["Sr", "4e", 0.3125, 0.7356, 0.79], ["Sr", "4e", 0.4008, 0.2336, 0.9201], ["Sc", "4e", 0.1716, 0.5882, 0.0486], ["P", "4e", 0.0842, 0.0584, 0.3644], ["P", "4e", 0.2584, 0.6068, 0.5131], ["P", "4e", 0.3805, 0.0766, 0.6636]], "relaxed_in": "r²SCAN+rVV10", "starting_structure": "a calculated one from the Alexandria database"}, "ground_state": {"method": "r²SCAN+rVV10", "program": "our DFT code", "energy_above_hull_meV_per_atom": 33, "magnetic_order": "none"}, "notes_on_the_results": {"notes": ["As the Fermi level rises through the gap, the defect's charge goes from +1 to 0. (+1/0) lies 1.72 eV above the valence-band top and 0.63 eV below the conduction-band bottom. No negative state was found to be stable in the gap (though the crossing (0/−1) lies only 0.10 eV inside the conduction band).", "Counting from the valence-band top, the study from r²SCAN+rVV10's energies, in the same gap, has (+1/0) at 1.65 eV; (0/−1) unsettled at 2.34 eV. That study's energy at a charge of 0 isn't plain r²SCAN's, whose self-interaction tends to spread a carrier. The trapped electron's energy is taken from its orbital, as calculated in the same structure without that carrier.", "At a charge of +1, it has 4 P at 2.48 to 2.54 Å, where Sc had 4 P at 2.50 to 2.59 Å. At a charge of 0, with one unpaired electron and 78% of the atoms' spin on one Zr and one Sc, it has 4 P at 2.50 to 2.58 Å, where Sc had 4 P at 2.50 to 2.59 Å.", "With self-interaction taken out, the study in r²SCAN traps an electron 0.70 eV from the conduction-band bottom, at a charge of 0. Methods can differ by half an eV or more on such a carrier, even on one structure.", "The remaining notes are on the crystal's structure and ground state.", "The crystal lies 33 meV per atom above another structure of this formula, one built by analogy with a form of Sr₃InP₃, in space group Pnma."], "on_the_method": {"known_error": "Twenty donors' levels were 0.13 eV from measured ones on average, but the eight deeper than 0.1 eV were 0.3 off and the worst 1.2."}}, "run_times": {"this_property": ["Our DFT code, r²SCAN single point (28 atoms, 18 k-points): 25 s on 4 vCPUs (Intel Xeon).", "Our DFT code, r²SCAN single point (28 atoms, 48 k-points): 15 s on 16 vCPUs (AMD EPYC).", "Our DFT code, r²SCAN single point with band energies, 4 runs (28 atoms): from 14 s (18 k-points, bands at 24 k-points) to 28 s (18 k-points, bands at 58 k-points) on 16 vCPUs, summing to 77 s.", "Our DFT code, HSE06 single point with band energies (28 atoms, 12 k-points, bands at 3 k-points): 4.4 min on 32 vCPUs (Intel Xeon).", "Our DFT code, r²SCAN DFPT Γ-point phonons, permittivity and Born charges with their ground state (28 atoms, 18 k-points, further k-points of its own for the field's response): 5.0 min on 16 vCPUs (Intel Xeon).", "pydefect, finite-size charge corrections, 18 runs: 2 to 4 s each on 4 vCPUs (AMD EPYC), summing to 46 s.", "Its runs, timed or not, include those on the perfect crystal, and the semilocal search for the defect's structures."]}}